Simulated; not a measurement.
{"formula": "CrCo2Ni", "space_group": "R-3m", "property": "electric field gradients and quadrupole couplings", "method": {"name": "r²SCAN", "program": "our DFT code", "known_error": "In our tests on 74 crystals, none a known magnet or with a U, 83 quadrupole couplings lay typically 10% from the measured ones, but small ones can be far off, and in four salts with nearly degenerate d orbitals Fe's Mössbauer splittings were mostly 1.6 to 3 times too large."}, "notes": ["The gradients are for atoms at rest. Vzz is the tensor's principal value of largest size. A coupling is the size of eQVzz/h, for the isotope's tabulated quadrupole moment Q (Stone, IAEA, INDC(NDS)-0833, 2021). A site's number counts its element's sites in the structure's order.", "The gradient at Ni is less sure than the known error says. In our repeats of gradients over 0.3 × 10²¹ V/m² that passed our other checks, our DFT code's and VASP's sizes differed by over a quarter at 17 of 48 sites of Ni and 12 of 44 of Ir, against 4% of all others.", "The gradients are those of the magnetic state, whose order, uneven filling of the orbitals or slight distortion can give a site a gradient or an asymmetry that the structure's symmetry forbids. Where it makes a site's atoms differ, the largest is given. An NQR line leaves out the hyperfine field of that order, which would split it.", "The remaining notes are on the crystal's structure and ground state.", "r²SCAN puts the magnetic metals Cr, Fe and Co too low in energy beside many of their compounds, so one that has been made can seem unstable, most of all where that element is among its competing phases.", "r²SCAN can give a metal moments that are too large, or that the real one lacks, and can choose the wrong order."], "caution": "Some of these results are doubtful; see the notes after them.", "structure": {"cell": {"a": 5.016, "c": 18.314}, "sites": [["Cr", "3a", 0, 0, 0], ["Cr", "6c", 0, 0, 0.2213], ["Co", "18h", 0.1612, 0.8388, 0.5541], ["Ni", "9e", 0.5, 0, 0]], "relaxed_in": "r²SCAN", "starting_structure": "a guess, made by putting other elements into another crystal's structure, and relaxing or resizing it with learned potentials"}, "values": {"sites": {"Cr1": {"Vzz_1e21_V_per_m2": 0.31, "asymmetry": 0.0, "isotope": "53Cr", "quadrupole_coupling_size_MHz": 1.12, "highest_NQR_line_MHz": 0.558}, "Cr2": {"Vzz_1e21_V_per_m2": -0.41, "asymmetry": 0.0, "isotope": "53Cr", "quadrupole_coupling_size_MHz": 1.48, "highest_NQR_line_MHz": 0.741}, "Co": {"Vzz_1e21_V_per_m2": 0.82, "asymmetry": 0.66, "Vzz_axis": "at 35° to its shortest bond (to Co)", "isotope": "59Co", "quadrupole_coupling_size_MHz": 8.35, "highest_NQR_line_MHz": 1.71}, "Ni": {"Vzz_1e21_V_per_m2": -2.85, "asymmetry": 0.16, "isotope": "61Ni", "quadrupole_coupling_size_MHz": 11.2, "highest_NQR_line_MHz": 5.6}}}, "ground_state": {"method": "r²SCAN", "program": "our DFT code", "energy_above_hull_meV_per_atom": 131, "magnetic_order": "ferrimagnetic"}, "notes_on_the_results": {"notes": ["By Löwdin's projections, Co's d orbitals hold 7.79 electrons, and dxy + dx²−y² − (dxz + dyz)/2 − dz² is +0.03, with z along the axis of Vzz. These counts move charge from anions to cations, so they compare only between sites with like neighbours, and to about 0.03 electron. A positive imbalance makes Vzz more positive, but uneven p orbitals, which aren't counted, often outweigh it.", "At Cr1, Cr2 and Ni, a coarser mesh of k-points may change the gradient by up to a quarter, or by 0.04 × 10²¹ V/m² where it is small."]}, "run_times": {"this_property": ["Our DFT code, r²SCAN single point with electric field gradients, 2 runs (12 atoms, spin-polarised): 57 s (700 k-points) and 1.9 min (1,600 k-points) on 16 vCPUs (Intel Xeon).", "Our DFT code, r²SCAN single point (12 atoms, 700 k-points, spin-polarised): 1.8 min on 16 vCPUs (Intel Xeon).", "Together these used 74 vCPU-minutes."]}}